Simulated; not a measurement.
{"formula": "Ba2InBiAs", "space_group": "P2_1/m", "property": "band gap", "method": {"name": "HSE06, without phonons or spin–orbit coupling", "program": "dft", "known_error": "In our tests HSE06 closed several narrow gaps, of up to 0.3 eV, and an optical one of 0.75 eV. A zero can also be false where the real crystal has a lower symmetry."}, "caution": "The crystal's structure or ground state is in some doubt; see the notes after the results.", "values": {"band_gap_eV": 0.0}, "structure": {"cell": {"a": 8.068, "b": 4.745, "c": 10.542, "beta": 107.56}, "sites": [["Ba", "2e", 0.208, 0.25, 0.3965], ["Ba", "2e", 0.2295, 0.25, 0.9791], ["In", "2e", 0.5049, 0.25, 0.7752], ["Bi", "2e", 0.7142, 0.25, 0.3158], ["As", "2e", 0.8357, 0.25, 0.8159]], "relaxed_in": "r²SCAN+rVV10", "starting_structure": "a calculated one from the Alexandria database"}, "ground_state": {"method": "r²SCAN+rVV10", "program": "dft", "energy_above_hull_meV_per_atom": 99, "band_gap_eV": 0.0, "band_gap_with_spin_orbit_eV": 0.0, "magnetic_order": "ferromagnetic", "kind_of_order_is_decided_in_this_method": false}, "notes_on_the_results": {"notes": ["Neither spin has a gap at the Fermi level in HSE06.", "The remaining notes are on the crystal's structure and ground state.", "The magnetic order is undecided, since no order with opposed spins was tried. DFT often gives a metal weak moments that the real one lacks, so this one's may not be real.", "Spin–orbit coupling takes the ground state's density of states at the Fermi level from 0.44 to 0.55 per eV per atom."]}, "run_times": {"this_property": ["HSE06 single point with band energies (10 atoms, 50 k-points, bands at 9 k-points, spin-polarised): 45 s on 32 vCPUs (Intel Xeon)."]}}